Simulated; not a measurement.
{"guest": "Si", "face": "Ru(10-11)", "about": "Si in place of Ru, from the face inwards. That bears on whether it gathers at the face of a growing film of Ru, or is buried in it. The face was cut from the crystal with a = 2.71, c = 4.28 Å.", "method": "Plane-wave PAW DFT in VASP 6.6.1, with its usual datasets at 450 eV. rev-vdW-DF2 made the structures, from the proposals of the learned potential PET-MAD. RPBE, BEEF-vdW and r²SCAN+rVV10 are single points on those, with all lengths scaled to each one's own lattice. The face is an ideal one, in a small cell with no other defect, and energies are electronic unless they say otherwise. The slab is Ru60, 10.5 Å thick with its lowest 20 atoms held, in a cell of 0.66 nm² by 24.1 Å. Its k-mesh is 3×3 for structures and 4×4 shifted for energies, which are extrapolated from a Gaussian smearing of 0.2 eV, and have a dipole correction. The slab's runs have no spin, and each state was tested for a magnet from one start in rev-vdW-DF2. Against rev-vdW-DF2's, lengths are +0.9% in RPBE, +0.8% in BEEF-vdW, -0.3% in r²SCAN+rVV10. The guest is counted from solid Si, and the atom that it replaces from solid Ru.", "search": "One Ru atom was replaced in each of 4 of its planes. At each site, PET-MAD relaxed 32 starts up to 1.5 Å off the site, and DFT the lowest one or two that stayed within 2.4 Å of it and left the other atoms on theirs. Any structure in which whole planes of the film had slid was set aside, even if lower, since these values are for the unfaulted film. The guest may be lower between the atoms, on top of the face, or where a neighbour has filled the site, none of which is sought here, and nor is any barrier.", "known_errors": ["Our check against measurements, mostly quoted ones, had only lone atoms in pure metals, with no halogen and only two on a lattice site. It added the interstitials' zero-point energies. For the deepest H's energy against the enthalpy of solution in the bulk, in 14 cases (H), rev-vdW-DF2 was off by a mean 0.11 eV (24% of their mean size), and by 21% in the changes between them, which met our mark. The first figure is 42% in RPBE, 52% in BEEF-vdW and 23% in r²SCAN+rVV10. For the face's state against the deepest, beside the enthalpy of segregation, in 15 cases (C, S, Si and H), rev-vdW-DF2 was off by a mean 0.29 eV (23% of their mean size), and by 56% in the changes between them, which missed our mark. The first figure is 25% in RPBE, 25% in BEEF-vdW and 30% in r²SCAN+rVV10. Those on a lattice site were off by 0.70 eV (50%) and 0.75 eV (79%), against measurements that we had marked beforehand as weak.", "In random samples, the differences between a case's states and tops moved by a mean 0.01 eV (1% of their mean size) and at most 0.10 eV, in 174 cases, with two more k-points each way in rev-vdW-DF2. Lone atoms' formation energies then moved by a mean 0.01 eV (1% of their mean size) and at most 0.14 eV, in 171 cases. The Bader charges' grid wasn't tested.", "Our DFT code, a second code with its own datasets, differed on the energies between states and tops by a mean 0.02 eV (1% of their mean size) and at most 0.14 eV, in 122 cases, and in r²SCAN+rVV10 by a mean 0.02 eV (1% of their mean size) and at most 0.15 eV, in 122 cases. It didn't repeat the formation energies.", "On lattice sites, a larger slab moved those differences in rev-vdW-DF2 by a mean 0.11 eV (13% of their mean size) and at most 0.53 eV, in 18 cases, and the formation energies by a mean 0.09 eV (5% of their mean size) and at most 0.59 eV, in 20 cases.", "Between the atoms, a larger slab moved those differences in rev-vdW-DF2 by a mean 0.08 eV (4% of their mean size) and at most 0.37 eV, in 9 cases, and the formation energies by a mean 0.05 eV (4% of their mean size) and at most 0.20 eV, in 9 cases.", "With three times the starts, on the same potential, 1 of 119 states and 1 of 15 tops were new or over 0.05 eV lower."], "sites": [{"site_under_the_outermost_atoms_Å": 0.0, "the_guest_lies": "in the site", "formation_energy_eV": {"rev-vdW-DF2": -1.79, "RPBE": -1.71, "BEEF-vdW": -1.7, "r²SCAN+rVV10": -1.94, "range": "0.24 eV, 13% of their mean size", "signs": "agree"}, "energy_over_that_at_4.4_Å_eV": {"rev-vdW-DF2": -1.45, "RPBE": -1.3, "BEEF-vdW": -1.27, "r²SCAN+rVV10": -1.51, "range": "0.24 eV, 17% of their mean size", "signs": "agree"}, "in_rev-vdW-DF2": {"move_off_the_site_Å": 0.06, "height_over_the_clean_face's_outermost_atoms_Å": -0.04, "nearest_neighbours_Å": {"Ru": [2.57, 2.61, 2.62, 2.62, 2.63, 2.63, 2.68, 2.68]}, "bader_charge_e": 0.23, "largest_move_of_a_film_atom_Å": 0.06, "it_and_its_neighbours_Å": "Si 0.00 0.00 -0.04; Ru -0.69 -0.95 -2.33; Ru 1.52 2.11 -0.26; Ru -0.21 -2.60 -0.29; Ru -2.40 -1.02 -0.29; Ru 1.76 0.09 -1.99; Ru -0.47 1.70 -1.99; Ru -2.18 1.56 0.01; Ru 2.17 -1.58 0.01"}}, {"site_under_the_outermost_atoms_Å": 0.3, "the_guest_lies": "in the site", "formation_energy_eV": {"rev-vdW-DF2": -1.56, "RPBE": -1.51, "BEEF-vdW": -1.51, "r²SCAN+rVV10": -1.7, "range": "0.19 eV, 12% of their mean size", "signs": "agree"}, "energy_over_that_at_4.4_Å_eV": {"rev-vdW-DF2": -1.21, "RPBE": -1.1, "BEEF-vdW": -1.08, "r²SCAN+rVV10": -1.27, "range": "0.19 eV, 16% of their mean size", "signs": "agree"}, "in_rev-vdW-DF2": {"move_off_the_site_Å": 0.02, "height_over_the_clean_face's_outermost_atoms_Å": -0.32, "nearest_neighbours_Å": {"Ru": [2.59, 2.59, 2.64, 2.64, 2.65, 2.65, 2.66, 2.69, 2.69]}, "bader_charge_e": 0.26, "largest_move_of_a_film_atom_Å": 0.07, "it_and_its_neighbours_Å": "Si 0.00 0.00 -0.32; Ru 2.35 1.06 0.01; Ru 0.26 2.56 0.01; Ru -2.00 -0.46 -1.97; Ru 0.20 -2.05 -1.97; Ru 1.74 0.12 -2.32; Ru -0.44 1.69 -2.32; Ru -1.54 -2.14 0.01; Ru 2.19 -1.56 -0.27; Ru -2.18 1.58 -0.27"}}, {"site_under_the_outermost_atoms_Å": 2.3, "the_guest_lies": "in the site", "formation_energy_eV": {"rev-vdW-DF2": -0.3, "RPBE": -0.37, "BEEF-vdW": -0.4, "r²SCAN+rVV10": -0.4, "range": "0.10 eV, 27% of their mean size", "signs": "agree"}, "energy_over_that_at_4.4_Å_eV": {"rev-vdW-DF2": 0.05, "RPBE": 0.04, "BEEF-vdW": 0.03, "r²SCAN+rVV10": 0.04, "range": "0.02 eV, of values near zero", "signs": "too near zero to tell"}, "in_rev-vdW-DF2": {"move_off_the_site_Å": 0.02, "height_over_the_clean_face's_outermost_atoms_Å": -2.28, "nearest_neighbours_Å": {"Ru": [2.53, 2.61, 2.61, 2.64, 2.64, 2.64, 2.66, 2.66, 2.72, 2.72, 2.75, 2.75]}, "bader_charge_e": 0.53, "largest_move_of_a_film_atom_Å": 0.04, "it_and_its_neighbours_Å": "Si 0.00 0.00 -2.28; Ru 0.67 0.93 -0.02; Ru -1.71 -0.05 -0.32; Ru 0.49 -1.64 -0.32; Ru 0.24 -1.97 -4.03; Ru -1.95 -0.40 -4.03; Ru -1.53 -2.13 -1.97; Ru 2.42 1.06 -1.96; Ru 0.24 2.63 -1.96; Ru -2.19 1.61 -2.28; Ru 2.23 -1.57 -2.28; Ru 1.78 0.16 -4.37; Ru -0.41 1.74 -4.37"}}, {"site_under_the_outermost_atoms_Å": 4.4, "the_guest_lies": "in the site", "formation_energy_eV": {"rev-vdW-DF2": -0.35, "RPBE": -0.41, "BEEF-vdW": -0.43, "r²SCAN+rVV10": -0.43, "range": "0.08 eV, 20% of their mean size", "signs": "agree"}, "in_rev-vdW-DF2": {"move_off_the_site_Å": 0.02, "height_over_the_clean_face's_outermost_atoms_Å": -4.39, "nearest_neighbours_Å": {"Ru": [2.64, 2.64, 2.64, 2.64, 2.65, 2.66, 2.7, 2.7, 2.72, 2.72, 2.76, 2.76]}, "bader_charge_e": 0.39, "largest_move_of_a_film_atom_Å": 0.03, "it_and_its_neighbours_Å": "Si 0.00 0.00 -4.39; Ru 0.21 -2.02 -6.07; Ru 0.21 2.60 -4.02; Ru 2.40 1.02 -4.02; Ru -1.98 -0.44 -6.07; Ru 0.65 0.90 -1.98; Ru -1.54 -2.14 -4.04; Ru 1.75 0.12 -6.43; Ru -0.44 1.70 -6.44; Ru -2.22 1.57 -4.36; Ru 2.20 -1.61 -4.36; Ru -1.78 -0.14 -2.28; Ru 0.44 -1.73 -2.28"}}], "run_times": ["rev-vdW-DF2 single points on a crystal at several volumes in VASP, 2 runs (2 atoms): 370 to 395 s each on 16 vCPUs (AMD EPYC).", "RPBE single points on a crystal at several volumes in VASP, 2 runs (2 atoms): 23 to 45 s each on 16 vCPUs (AMD EPYC).", "BEEF-vdW single points on a crystal at several volumes in VASP, 2 runs (2 atoms): 384 to 395 s each on 16 vCPUs (AMD EPYC).", "r²SCAN+rVV10 single points on a crystal at several volumes in VASP, 2 runs (2 atoms): 132 to 367 s each on 16 vCPUs (AMD EPYC).", "a search with the learned potential PET-MAD, 5 runs (60 atoms): 32 to 75 s each on 16 vCPUs (AMD EPYC, Intel Xeon).", "rev-vdW-DF2 relaxation of a slab in VASP, with the learned potential PET-MAD choosing the steps, 6 runs (60 atoms): 1,376 to 1,975 s each on 16 vCPUs (AMD EPYC, Intel Xeon).", "rev-vdW-DF2 single point on a slab in VASP, with Bader's charges by critic2, 5 runs (60 atoms): 830 to 1,247 s each on 16 vCPUs (AMD EPYC, Intel Xeon).", "RPBE, BEEF-vdW and r²SCAN+rVV10 single points on a slab in VASP, 5 runs (60 atoms): 4,119 to 7,283 s each on 16 vCPUs (AMD EPYC, Intel Xeon).", "rev-vdW-DF2 test for spin in VASP, 5 runs (60 atoms): 2,128 to 3,508 s each on 16 vCPUs (AMD EPYC, Intel Xeon)."]}